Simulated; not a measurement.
{"material": "amorphous SiO₂/largely crystalline HfO₂ with an oxide layer of 75% Al and 25% Ce", "family": "dipole layers between amorphous silica and largely crystalline hafnia", "design": {"dopant": "Al", "codopant": "Ce", "share": 25}, "added_cations_1e14_per_cm2": {"Al": 5.44, "Ce": 1.81}, "method": "Learned potentials made this structure. NEP89 quenched the two films, and PET-MAD relaxed them, and then, with every mass set to 25 u, melted the middle of the stack at 5000 K, held it at 3200 K for 4.5 ps, cooled it to 1400 K in 9 ps and then to 100 K, and relaxed it. r²SCAN at 500 eV (PAW, Γ point, dipole correction) then relaxed it for up to 12 steps, towards 0.12 eV/Å. Atoms tagged 0 stayed where the potentials put them, and those tagged 2 moved as one body. The undoped stacks' and crystalline oxides' values were calculated beforehand in the DFT code, with the same PAW files. A threshold shift is the vacuum step of a blank, which is the same stack with a layer of HfO₂, less this stack's.", "check_against_measurements": "This method missed its check: for six elements, differences between mean shifts were 0.32 V off, where 0.25 was allowed and predicting no change gives 0.44. That supports a large change's direction, and not its size. The other quantities are unchecked. Measured with Al alone, in other stacks: +40 mV for each 10¹⁴/cm² (Suarez-Segovia et al., IEEE Electron Device Letters), and +0.12 V for 0.56 nm of its oxide (Zheng et al., IEEE Transactions on Electron Devices, 2022). No measured shift was compared for Ce.", "limits": "There is no silicon channel, gate metal or fixed charge, and the layer was put at the interface by hand. The potentials have no explicit long-range electrostatics. PET-MAD's energies favour large dipoles more than r²SCAN's do, so it probably exaggerates differences between layers. The slab's free faces can set its gap. The melt's height is fixed by an assumed volume for each oxide, which the added thickness mostly repeats.", "note": "This is one small glass. Its step scatters from glass to glass by 0.6 to 1.2 V, depending on the layer, so only the mean of many is a prediction. A state's shares are as the DFT code divides it among the atoms, and another division would give other shares.", "zero_of_the_shifts": "The blank only adds HfO₂ to HfO₂, which should shift nothing, yet its vacuum step lies 0.26 ± 0.05 V from that of the stack with no layer, for an unknown cause. So the zero of these shifts is unsure by about that much, and those from the blank were mostly more negative than the measured ones. This layer's mean shift is negative from the blank and positive from the stack with no layer, so the calculation doesn't show which way it moves a threshold.", "threshold_shift_of_all_cells_V": {"mean": -0.021, "standard_error": 0.073, "cells": 122, "mean_from_the_stack_with_no_layer": 0.248}, "r2SCAN": {"vacuum_step_hafnia_less_silica_eV": -2.128, "slab_gap_eV": 0.595, "highest_filled_state_shares": {"O": 0.74, "Si": 0.02, "Hf": 0.0, "Al": 0.0, "Ce": 0.24}, "lowest_empty_state_shares": {"O": 0.05, "Si": 0.0, "Hf": 0.0, "Al": 0.0, "Ce": 0.94}, "threshold_shift_V": 0.509, "largest_force_left_eV_per_angstrom": 0.106, "dopants": {"Al": {"effective_coordination_number": 4.11, "oxygen_bond_angstrom": 1.79, "share_of_its_oxygens_on_Si": 0.55, "share_of_its_oxygens_on_Hf": 0.45}, "Ce": {"effective_coordination_number": 3.2, "oxygen_bond_angstrom": 2.069, "share_of_its_oxygens_on_Si": 0.78, "share_of_its_oxygens_on_Hf": 0.22}}, "Si_O_Si_bridges": 37, "oxygens_on_one_Si": 22, "O_O_bonds": 0}, "structure_from_the_learned_potentials": {"cell_angstrom": [10.5, 10.5, 29.0], "elements": "O O O O O O Si Si O Si Si O Si Si O O O Si O O O O O Si O Si O O O O O O Si O O Si Si Si O Si O O O O Si O O O Si O O Si Si Si O Si O O O Si O Si O O O Si O O O Si O O O Hf O Hf O O Hf O O O O O Hf Hf O O O O O O Hf O Hf O O O O Hf O O O O O O Hf Hf Hf Hf O O Hf O O O Hf Hf O O O Hf O O O Hf Hf Hf O Hf O O O Hf Hf O O Hf O O O O O Hf O Al Al O Al Al O O O O O Ce Al O Al O O O O O Ce", "tags": "010010110101110000001111100001100101110110010101000011100010001111111111211221122212122212112112111122211112121122222122212122222121121112112111111111111111111111111", "positions_angstrom": [[6.141, 8.973, 7.59], [1.561, 6.664, 12.581], [9.391, 1.949, 9.349], [10.166, 5.298, 6.543], [0.936, 7.807, 10.225], [6.963, 2.756, 8.702], [8.376, 3.21, 9.472], [8.747, 1.493, 15.247], [1.742, 6.793, 5.771], [5.052, 8.344, 11.776], [8.683, 5.002, 7.15], [8.971, 0.394, 11.447], [1.895, 9.189, 16.011], [3.63, 10.425, 10.562], [5.403, 3.307, 6.744], [3.148, 7.397, 7.948], [1.824, 9.548, 8.272], [3.17, 6.574, 6.544], [3.683, 3.306, 8.722], [4.172, 9.455, 9.339], [6.437, 9.157, 11.895], [3.763, 9.344, 11.773], [9.673, 6.286, 11.442], [4.724, 4.385, 12.799], [4.986, 7.235, 10.596], [0.199, 6.823, 6.294], [8.494, 9.266, 6.866], [4.538, 7.1, 5.815], [6.724, 8.22, 5.294], [3.076, 4.453, 12.917], [0.903, 4.949, 14.497], [7.877, 6.436, 6.928], [0.592, 8.653, 8.86], [4.941, 4.692, 11.206], [10.077, 9.801, 9.343], [9.038, 0.409, 9.843], [0.349, 7.404, 11.702], [3.992, 7.599, 14.562], [7.638, 0.006, 9.104], [8.376, 5.314, 11.506], [6.525, 9.874, 16.448], [3.407, 5.007, 6.795], [8.854, 4.558, 8.723], [10.365, 8.718, 12.517], [5.357, 8.448, 6.233], [5.396, 5.237, 13.984], [4.016, 9.436, 6.575], [1.048, 3.766, 10.79], [8.147, 7.855, 6.084], [7.968, 3.675, 6.464], [6.979, 1.038, 6.756], [7.304, 10.127, 7.577], [1.863, 1.355, 14.439], [5.626, 5.807, 10.183], [4.738, 7.582, 13.182], [4.506, 4.257, 7.711], [0.11, 7.644, 7.696], [5.345, 5.358, 8.624], [8.022, 5.181, 13.094], [3.329, 9.028, 8.023], [9.567, 7.525, 5.316], [6.842, 2.643, 7.092], [8.371, 3.737, 11.014], [9.297, 3.048, 14.961], [2.23, 0.682, 10.385], [6.612, 8.308, 15.904], [5.404, 2.941, 13.129], [2.012, 0.328, 15.766], [7.184, 5.962, 10.595], [2.082, 5.561, 13.634], [8.56, 0.325, 14.012], [9.716, 1.061, 16.432], [10.201, 3.387, 23.704], [4.618, 7.982, 19.899], [7.892, 1.089, 18.353], [10.199, 10.077, 22.179], [4.95, 8.959, 21.891], [5.92, 2.012, 19.438], [4.624, 3.56, 19.418], [4.949, 6.237, 21.692], [4.95, 3.707, 21.882], [6.698, 3.388, 23.701], [1.176, 0.673, 18.403], [8.449, 8.962, 21.886], [1.131, 2.712, 19.821], [6.7, 4.826, 22.172], [10.202, 6.193, 23.644], [10.197, 0.944, 23.656], [0.16, 4.564, 20.016], [1.449, 8.957, 21.887], [9.844, 1.945, 19.542], [4.632, 1.081, 16.913], [1.449, 7.485, 23.276], [9.099, 9.401, 18.026], [2.66, 1.814, 17.306], [8.45, 3.712, 21.89], [5.146, 6.2, 18.604], [2.438, 8.999, 17.493], [4.118, 3.7, 17.476], [4.256, 5.62, 16.873], [4.957, 0.986, 21.695], [8.45, 6.24, 21.689], [3.197, 8.633, 23.706], [6.936, 9.654, 20.055], [3.048, 4.659, 20.093], [3.364, 9.796, 20.12], [7.271, 5.686, 18.326], [1.45, 2.238, 23.28], [9.67, 7.647, 17.164], [4.949, 7.486, 23.278], [10.175, 9.696, 20.146], [1.867, 2.655, 15.476], [10.202, 4.824, 22.172], [3.2, 6.19, 23.648], [1.454, 6.234, 21.69], [10.198, 8.634, 23.703], [3.2, 10.071, 22.178], [6.084, 0.178, 18.462], [6.699, 6.194, 23.647], [6.7, 8.635, 23.704], [8.451, 0.992, 21.695], [1.544, 5.913, 19.274], [1.452, 3.705, 21.886], [8.303, 7.177, 19.163], [3.201, 3.385, 23.703], [3.201, 4.823, 22.173], [8.449, 7.49, 23.274], [4.951, 2.24, 23.277], [3.202, 0.943, 23.647], [7.927, 2.703, 19.612], [1.446, 0.985, 21.697], [6.319, 5.028, 16.57], [2.77, 7.438, 19.784], [6.7, 10.077, 22.18], [0.233, 4.021, 16.079], [0.455, 7.529, 18.726], [6.584, 4.483, 19.996], [8.45, 2.239, 23.281], [2.415, 5.82, 17.493], [8.289, 3.966, 18.205], [6.704, 0.945, 23.655], [3.111, 2.149, 19.322], [5.176, 8.898, 18.35], [1.601, 9.252, 19.304], [7.188, 8.449, 14.433], [9.962, 10.397, 12.787], [9.692, 0.626, 18.161], [4.603, 1.163, 11.091], [7.087, 9.81, 13.371], [8.58, 8.855, 19.743], [3.138, 6.212, 14.809], [9.811, 5.645, 16.751], [7.576, 7.348, 16.758], [0.575, 0.958, 13.603], [7.164, 1.92, 15.546], [2.61, 2.868, 10.507], [4.726, 1.341, 12.825], [5.079, 7.544, 15.825], [5.805, 0.793, 15.63], [1.212, 3.311, 17.84], [0.429, 8.53, 15.875], [2.936, 8.763, 14.829], [3.15, 1.412, 13.521], [5.688, 0.329, 13.929], [7.172, 4.28, 14.733]]}, "structure_after_r2SCAN": {"cell_angstrom": [10.5, 10.5, 29.0], "elements": "O O O O O O Si Si O Si Si O Si Si O O O Si O O O O O Si O Si O O O O O O Si O O Si Si Si O Si O O O O Si O O O Si O O Si Si Si O Si O O O Si O Si O O O Si O O O Si O O O Hf O Hf O O Hf O O O O O Hf Hf O O O O O O Hf O Hf O O O O Hf O O O O O O Hf Hf Hf Hf O O Hf O O O Hf Hf O O O Hf O O O Hf Hf Hf O Hf O O O Hf Hf O O Hf O O O O O Hf O Al Al O Al Al O O O O O Ce Al O Al O O O O O Ce", "tags": "010010110101110000001111100001100101110110010101000011100010001111111111211221122212122212112112111122211112121122222122212122222121121112112111111111111111111111111", "positions_angstrom": [[6.141, 8.973, 7.59], [1.455, 6.425, 12.478], [9.391, 1.949, 9.349], [10.166, 5.298, 6.543], [0.894, 7.737, 10.193], [6.963, 2.756, 8.702], [8.365, 3.204, 9.46], [8.551, 1.134, 15.18], [1.742, 6.793, 5.771], [4.894, 8.185, 11.698], [8.683, 5.002, 7.15], [8.905, 0.337, 11.414], [1.619, 8.758, 15.796], [3.566, 10.377, 10.558], [5.403, 3.307, 6.744], [3.148, 7.397, 7.948], [1.824, 9.548, 8.272], [3.17, 6.574, 6.544], [3.683, 3.306, 8.722], [4.172, 9.455, 9.339], [6.332, 8.897, 11.797], [3.668, 9.256, 11.75], [9.57, 6.183, 11.395], [4.618, 4.15, 12.712], [4.773, 7.106, 10.506], [0.199, 6.823, 6.294], [8.494, 9.266, 6.866], [4.538, 7.1, 5.815], [6.724, 8.22, 5.294], [2.964, 4.139, 12.761], [0.732, 4.527, 14.26], [7.877, 6.436, 6.928], [0.592, 8.653, 8.86], [4.913, 4.56, 11.178], [10.077, 9.801, 9.343], [9.03, 0.404, 9.823], [0.279, 7.251, 11.627], [3.788, 7.238, 14.41], [7.638, 0.006, 9.104], [8.266, 5.247, 11.522], [6.283, 9.41, 16.33], [3.407, 5.007, 6.795], [8.854, 4.558, 8.723], [10.279, 8.535, 12.472], [5.357, 8.448, 6.233], [5.228, 4.984, 13.949], [4.016, 9.436, 6.575], [0.921, 3.871, 10.738], [8.147, 7.855, 6.084], [7.968, 3.675, 6.464], [6.979, 1.038, 6.756], [7.304, 10.127, 7.577], [1.777, 1.002, 14.318], [5.543, 5.73, 10.19], [4.556, 7.325, 13.047], [4.506, 4.257, 7.711], [0.11, 7.644, 7.696], [5.345, 5.358, 8.624], [7.925, 5.068, 13.118], [3.329, 9.028, 8.023], [9.567, 7.525, 5.316], [6.842, 2.643, 7.092], [8.266, 3.689, 11.007], [9.118, 2.664, 14.848], [2.155, 0.602, 10.403], [6.391, 7.862, 15.732], [5.335, 2.726, 13.083], [1.718, -0.09, 15.609], [7.071, 5.946, 10.669], [1.901, 5.218, 13.442], [8.455, -0.011, 13.934], [9.503, 0.672, 16.361], [9.857, 2.765, 23.496], [4.27, 7.396, 19.672], [7.599, 0.509, 18.221], [9.855, 9.456, 21.97], [4.606, 8.337, 21.683], [5.624, 1.491, 19.263], [4.333, 3.045, 19.225], [4.605, 5.615, 21.484], [4.606, 3.086, 21.674], [6.354, 2.766, 23.493], [0.893, 0.15, 18.295], [8.105, 8.341, 21.677], [0.849, 2.117, 19.651], [6.355, 4.204, 21.964], [9.858, 5.572, 23.435], [9.853, 0.322, 23.447], [-0.177, 3.985, 19.832], [1.104, 8.336, 21.678], [9.536, 1.399, 19.401], [4.386, 0.592, 16.763], [1.105, 6.863, 23.067], [8.832, 8.861, 17.786], [2.427, 1.312, 17.173], [8.106, 3.091, 21.681], [4.804, 5.644, 18.39], [2.127, 8.511, 17.284], [3.832, 3.172, 17.286], [3.964, 5.081, 16.618], [4.613, 0.365, 21.486], [8.105, 5.618, 21.481], [2.852, 8.012, 23.497], [6.62, 9.057, 19.853], [2.69, 4.063, 19.879], [3.013, 9.175, 19.924], [6.965, 5.146, 18.157], [1.105, 1.617, 23.072], [9.408, 7.146, 16.88], [4.605, 6.865, 23.07], [9.834, 9.121, 19.929], [1.748, 2.272, 15.375], [9.858, 4.202, 21.964], [2.856, 5.569, 23.439], [1.11, 5.613, 21.481], [9.854, 8.013, 23.494], [2.855, 9.45, 21.969], [5.762, -0.356, 18.316], [6.355, 5.572, 23.438], [6.356, 8.014, 23.496], [8.107, 0.37, 21.486], [1.199, 5.286, 18.99], [1.107, 3.084, 21.677], [7.983, 6.63, 18.969], [2.857, 2.763, 23.494], [2.856, 4.202, 21.964], [8.105, 6.868, 23.066], [4.607, 1.618, 23.068], [2.858, 0.321, 23.438], [7.633, 2.165, 19.42], [1.102, 0.363, 21.489], [6.02, 4.486, 16.416], [2.427, 6.812, 19.509], [6.356, 9.456, 21.971], [0.131, 3.614, 15.899], [0.145, 6.946, 18.459], [6.26, 3.946, 19.803], [8.106, 1.618, 23.073], [2.067, 5.181, 17.174], [7.987, 3.439, 18.023], [6.36, 0.323, 23.446], [2.863, 1.582, 19.164], [4.83, 8.376, 18.168], [1.266, 8.664, 19.083], [7.052, 8.091, 14.308], [9.863, 10.202, 12.694], [9.409, 0.093, 18.036], [4.566, 1.071, 11.058], [6.999, 9.48, 13.278], [8.258, 8.297, 19.499], [2.926, 5.85, 14.65], [9.546, 5.135, 16.538], [7.312, 6.809, 16.533], [0.527, 0.764, 13.395], [6.979, 1.535, 15.492], [2.37, 2.837, 10.356], [4.685, 1.109, 12.774], [4.86, 7.147, 15.668], [5.632, 0.385, 15.532], [0.951, 2.804, 17.72], [0.167, 8.071, 15.624], [2.711, 8.387, 14.654], [3.176, 1.059, 13.6], [5.627, 0.022, 13.817], [7.033, 3.943, 14.607]]}, "run_times": ["melt and quench of 2 cells with the learned potential PET-MAD, 64 runs (165 atoms): 2,062 to 5,563 s each on 4 vCPUs (AMD EPYC, Intel Xeon).", "r²SCAN relaxation, 128 runs (165 atoms): 349 to 7,947 s each on 16 vCPUs (AMD EPYC, Intel Xeon).", "HSE06 single point, 4 runs (165 atoms): 695 to 924 s each on 16 vCPUs (AMD EPYC)."]}